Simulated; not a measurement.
{"formula": "Cs2Yb2BiAs", "space_group": "P4mm", "property": "spin–orbit splittings at the band edges", "method": {"name": "r²SCAN with spin–orbit coupling", "program": "dft", "known_error": "In our tests on 11 semiconductors with no atom heavier than tellurium, r²SCAN's split-off energies were typically 5% under the measured ones (in Carrier and Wei, arXiv:cond-mat/0403409), while its gaps are usually too narrow, and its spin splittings have had only one test against measurement (Sakano et al., arXiv:1205.3005)."}, "notes": ["The bands, and so the gap, were made self-consistent with spin–orbit coupling, with no atom moved.", "The remaining notes are on the crystal's structure and ground state.", "r²SCAN binds trivalent Yb too weakly, by about 0.6 eV for each Yb atom beyond its usual error, and divalent YbCl₂ by 0.4, in our tests against measurement.", "r²SCAN puts ytterbium's filled 4f states too high, so the real gap may be much wider than r²SCAN's.", "With spin–orbit coupling a gap in r²SCAN+rVV10 is usually too narrow, so it needn't be nearer the real one than the gap without."], "structure": {"cell": {"a": 5.222, "c": 8.666}, "sites": [["Cs", "1a", 0, 0, 0], ["Cs", "1b", 0.5, 0.5, 0.2586], ["Yb", "2c", 0.5, 0, 0.6509], ["Bi", "1a", 0, 0, 0.4421], ["As", "1b", 0.5, 0.5, 0.8087]], "relaxed_in": "r²SCAN+rVV10", "starting_structure": "a calculated one from the Open Quantum Materials Database"}, "values": {"r²SCAN_gap_without_the_coupling_eV": 0.17, "r²SCAN_gap_with_the_coupling_eV": 0.0}, "ground_state": {"method": "r²SCAN+rVV10", "program": "dft", "energy_above_hull_meV_per_atom": 69, "magnetic_order": "none"}, "notes_on_the_results": {"notes": ["With the coupling any gap is under 0.05 eV in this functional, so there are no band edges to tell of.", "The remaining notes are on the crystal's structure and ground state.", "Spin–orbit coupling takes the ground state's density of states at the Fermi level from 0.00 to 10.88 per eV per atom."]}, "run_times": {"this_property": ["r²SCAN single point, 2 runs (6 atoms): 10 s (36 k-points) and 19 s (150 k-points) on 4 vCPUs (Intel Xeon).", "r²SCAN single point with band energies, 2 runs (6 atoms, 100 k-points): 21 s (bands at 13 k-points) and 34 s (bands at 77 k-points) on 4 vCPUs (Intel Xeon).", "r²SCAN+SOC single point with band energies (6 atoms, 64 k-points, with a search for the band edges over many further k-points): 74 s on 16 vCPUs (Intel Xeon).", "Together these used 25 vCPU-minutes."]}}